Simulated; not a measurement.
{"formula": "TeS2O8", "space_group": "C2/m", "property": "Bader charges", "method": {"name": "r²SCAN+rVV10, with Bader's analysis of the density", "program": "our DFT code", "known_error": "In our tests on over 100 crystals, our DFT code's and VASP's mean charges of an element differed by 0.01 e in the median, and by about 0.3 e at most, in perchlorates, where our DFT code's match a calculation with all the electrons."}, "notes": ["Sites are numbered by element in the order of the structure's list, and are given only where an element's atoms differ by 0.05 e or more.", "A Bader charge is not an oxidation state: in a salt it's usually smaller, and in an alloy it also counts how the atoms share the space.", "Our own script averages the atoms' charges, and gives any maximum of the density on a bond between two like atoms of a non-metal or metalloid to those atoms.", "The values leave out spin–orbit coupling.", "The remaining notes are on the crystal's structure and ground state.", "The gap in r²SCAN+rVV10 is typically 20 to 30% too narrow, by our tests."], "structure": {"cell": {"a": 9.919, "b": 6.118, "c": 4.952, "beta": 103.39}, "sites": [["Te", "2a", 0, 0, 0], ["S", "4i", 0.2023, 0, 0.6743], ["O", "4i", 0.1683, 0, 0.3615], ["O", "4i", 0.349, 0, 0.7748], ["O", "8j", 0.1292, 0.1923, 0.7712]], "relaxed_in": "r²SCAN+rVV10", "starting_structure": "a calculated one from the Alexandria database"}, "values": {"mean_charges_e": {"Te": 2.48, "S": 4.0, "O": -1.31}, "charges_of_unlike_sites_e": {"O1": -1.34, "O2": -1.33, "O3": -1.28}, "mean_basin_volumes_Å3": {"Te": 15.2, "S": 3.6, "O": 15.2}}, "ground_state": {"method": "r²SCAN+rVV10", "program": "our DFT code", "energy_above_hull_meV_per_atom": 100, "magnetic_order": "none"}, "run_times": {"this_property": ["Our DFT code, r²SCAN+rVV10 single point with Bader charges (11 atoms, 297 k-points): 10 s on 16 vCPUs (AMD EPYC)."]}}